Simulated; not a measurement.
{"formula": "La2Fe2Sn2C", "space_group": "C2/m", "property": "orbital make-up of the electronic states", "method": {"name": "r²SCAN, with Löwdin's projections of the states", "program": "our DFT code", "known_error": "In our tests on 61 crystals, our DFT code and VASP agreed within 0.05 eV on a centre and 1 point on a share nine times in ten, but another choice of orbitals often changes a share by 10 to 60% of itself, and typically moves a centre by 0.1 eV, or by 0.3 for an early metal's d and 0.7 for a metal's p."}, "notes": ["Our DFT code projects the states on free atoms' orbitals, made orthogonal by Löwdin's method, and our own script averages over energy, so counts and shares are approximate.", "A shell's centre is the mean energy of the middle 80% of its filled states, over all its element's atoms, and its marks are the means around their 10% and 90% points. Its count includes its share of the bonds, so a formally empty shell has one too.", "Energies are from the Fermi level, and states are counted down to −12 eV, or −17 for La 5d, Sn 5s, Sn 5p and C 2p. A shell may have gaps between its marks, so its centre is a mean and needn't be a level. Weight in a distant band can pull a mark far out, and the centre too.", "Densities of states are of both spins, and are converged to about 5%, except beside narrow peaks and in dips. Those at the Fermi level are averaged over about 0.1 eV, so beside a steep edge they take in its tail.", "The rest of the states lies in shells that aren't named, such as most elements' outer s, or in no orbital, as between the atoms. Most metals' empty p shells aren't projected on, so their neighbours' counts and shares take in part of that weight.", "The d shell of La is wide enough to take in part of the neighbours' states, so its weight in the filled states and at the Fermi level can be too high.", "The f shell of La is empty in the free atom, so its count is mixed in from other states, and its weight in the filled states and at the Fermi level depends much on the projection.", "These states are calculated without spin–orbit coupling, which would split Sn 5p.", "The remaining notes are on the crystal's structure and ground state.", "r²SCAN puts the magnetic metals Cr, Fe and Co too low in energy beside many of their compounds, so one that has been made can seem unstable, most of all where that element is among its competing phases.", "r²SCAN can give a metal moments that are too large, or that the real one lacks, and can choose the wrong order."], "caution": "The crystal's structure or ground state is in some doubt; see the notes after the results.", "structure": {"cell": {"a": 11.735, "b": 4.377, "c": 7.588, "beta": 128.97}, "sites": [["La", "4i", 0.4474, 0, 0.1744], ["Fe", "4i", 0.1816, 0, 0.2726], ["Sn", "4i", 0.1681, 0, 0.6138], ["C", "2a", 0, 0, 0]], "relaxed_in": "r²SCAN", "starting_structure": "a calculated one from the Alexandria database"}, "values": {"filled_shells": {"La 5d": {"electrons_per_atom": 2.1, "centre_eV": -2.45, "lower_mark_eV": null, "upper_mark_eV": -0.6}, "La 4f": {"electrons_per_atom": 0.2, "centre_eV": -1.76, "lower_mark_eV": -5.1, "upper_mark_eV": -0.4}, "Fe 3d": {"electrons_per_atom": 6.7, "centre_eV": -2.68, "lower_mark_eV": -4.3, "upper_mark_eV": -0.7}, "Sn 5s": {"electrons_per_atom": 1.4, "centre_eV": -7.67, "lower_mark_eV": -8.7, "upper_mark_eV": -4.4}, "Sn 5p": {"electrons_per_atom": 3.0, "centre_eV": -2.41, "lower_mark_eV": -4.6, "upper_mark_eV": -0.8}, "C 2p": {"electrons_per_atom": 3.2, "centre_eV": -3.27, "lower_mark_eV": -4.7, "upper_mark_eV": -1.3}}, "states_at_the_fermi_level_per_eV_per_atom": 0.17, "mean_states_per_eV_per_atom_in_ranges_from_the_fermi_level": {"−1.5 to 0 eV": 0.73, "−0.3 to 0 eV": 0.23, "0 to 0.3 eV": 0.46, "0 to 1.5 eV": 0.67}, "shares_at_the_fermi_level_percent": {"Fe 3d": 47, "La 5d": 29, "Sn 5p": 11, "La 4f": 3, "C 2p": 2, "Sn 5s": 1, "the rest": 7}, "states_at_the_fermi_level_per_eV_per_atom_of_its_element": {"La 5d": 0.17, "La 4f": 0.021, "Fe 3d": 0.28, "Sn 5s": 0.006, "Sn 5p": 0.064, "C 2p": 0.023}}, "ground_state": {"method": "r²SCAN", "program": "our DFT code", "energy_above_hull_meV_per_atom": 102, "magnetic_order": "antiferromagnetic"}, "notes_on_the_results": {"notes": ["Part of La 5d lies far down, among the s bands, which pull its lower mark down to −7.5 eV, so that isn't given as a value.", "Within 1.5 eV of the Fermi level the density of states, per eV and atom and averaged over about 0.1 eV, is highest (1.12) at −1.10 eV. Within 1.5 eV of the Fermi level it is lowest (0.14) at −0.05 eV.", "The remaining notes are on the crystal's structure and ground state.", "In its magnetic order, a distortion strains the crystal by up to 0.5% and shifts atoms by up to 0.02 Å, which is averaged out in the structure that is given."]}, "run_times": {"this_property": ["Our DFT code, r²SCAN single point with density of states (14 atoms, 180 k-points, 1,188-point k-mesh for the density of states, spin-polarised): 2.3 min on 16 vCPUs (AMD EPYC)."]}}